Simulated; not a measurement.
{"formula": "Mg2ZnGa", "space_group": "P4/mmm", "property": "electric field gradients and quadrupole couplings", "method": {"name": "r²SCAN", "program": "dft", "known_error": "In our tests on 74 crystals, 83 quadrupole couplings of various elements lay typically 10% from the measured ones, and within 25% four times in five, though small ones can be far off."}, "notes": ["The gradients are for atoms at rest. Vzz is the tensor's principal value of largest size. A coupling is the size of eQVzz/h, for the isotope's tabulated quadrupole moment Q (Stone, IAEA, INDC(NDS)-0833, 2021)."], "caution": "Some of these results are doubtful; see the notes after them.", "structure": {"cell": {"a": 3.348, "c": 6.418}, "sites": [["Mg", "2g", 0, 0, 0.2449], ["Zn", "1c", 0.5, 0.5, 0], ["Ga", "1d", 0.5, 0.5, 0.5]], "relaxed_in": "r²SCAN", "starting_structure": "a calculated one from the Alexandria database"}, "values": {"sites": {"Mg": {"Vzz_1e21_V_per_m2": -0.15, "asymmetry": 0.0, "isotope": "25Mg", "quadrupole_coupling_size_MHz": 0.707, "highest_NQR_line_MHz": 0.212}, "Zn": {"Vzz_1e21_V_per_m2": 0.6, "asymmetry": 0.0, "isotope": "67Zn", "quadrupole_coupling_size_MHz": 1.78, "highest_NQR_line_MHz": 0.535}, "Ga": {"Vzz_1e21_V_per_m2": -1.11, "asymmetry": 0.0, "Vzz_axis": "along c (towards a neighbouring Zn)", "isotope": "69Ga", "quadrupole_coupling_size_MHz": 4.61, "highest_NQR_line_MHz": 2.3}}}, "ground_state": {"method": "r²SCAN", "program": "dft", "energy_above_hull_meV_per_atom": 73, "magnetic_order": "none"}, "notes_on_the_results": {"notes": ["At Ga, a coarser mesh of k-points changes the gradient by 5%.", "By Löwdin's projections, Ga's p orbital along the axis of Vzz holds 1.20 electrons, and the two across it 0.96 each on average. These counts move charge from anions to cations, so they compare only between sites with like neighbours, and to about 0.03 electron. In our tests such counts followed large changes of a gradient, but not always those of about 10%.", "At Mg and Zn, a coarser mesh of k-points may change the gradient by up to a quarter, or by 0.04 × 10²¹ V/m² where it is small.", "The remaining notes are on the crystal's structure and ground state.", "Another structure of this formula, one from Alexandria in space group P2_1/m, lies 44 meV per atom below the crystal."]}, "run_times": {"this_property": ["r²SCAN single point with electric field gradients (4 atoms, 13,824 k-points): 12 s on 16 vCPUs (AMD EPYC).", "r²SCAN single point with electric field gradients (4 atoms, 5,202 k-points): 31 s on 4 vCPUs (Intel Xeon).", "r²SCAN single point (4 atoms, 2,800 k-points): 26 s on 4 vCPUs (Intel Xeon).", "Together these used 7.0 vCPU-minutes."]}}